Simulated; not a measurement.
{"material": "amorphous Hf₃₅Y₃₄Zr₃₁ oxynitride with 34% N", "family": "amorphous high-κ oxides", "design": {"base": "Hf", "second": "Zr", "second_percent": 31, "third": "Y", "third_percent": 34, "fourth": null, "fourth_percent": 0, "nitrogen": 34}, "nominal_atomic_percent": {"Hf": 13.65, "N": 20.74, "O": 40.26, "Y": 13.26, "Zr": 12.09}, "method": "One cell of this glass, which learned potentials quenched from the melt and DFT then relaxed. One cell's values scatter about the glass's. Springs kept the hot anions from pairing. So fast a quench leaves more disorder than a real glass has, and the composition may really crystallise or unmix. VASP then calculated the cells in r²SCAN+rVV10 at one k-point, without spin. A cell counts as relaxed if no force is over 0.15 eV/Å. A learned potential proposes how the ions follow a strain or a field, and directions in which it slides are pinned. That can leave one cell's modulus a fifth too high. The moduli are Voigt's averages, an upper bound. Neighbours are counted within 1.32 times the cation's usual distance to its three nearest anions, and their means are over the cations. The mean bond length averages each kind of bond's median. The formation energy is from the elements' crystals and molecules, whose runs had their own cutoff and k-meshes, with no correction. The electrons' responses are plain r²SCAN's. The spectrum is of independent electrons on a finer mesh, with the empty bands raised by HSE06's shift. Tauc's line is fitted where α is 30,000 to 200,000 per cm, and no gap is given where it ends well below the cells' lowest transitions. The index is at 633 nm, from ε∞ in a finite field, with that spectrum's dispersion.", "check_against_measurements": {"summary": "Against measurements on dense films and bulk glasses of oxides and oxynitrides, this method's mean error, and its root-mean-square error in a change, were: density 1% low and 5% (45 cases); Young's modulus 18% low and 21% (29 cases); index 1% high and 3% (34 cases); dielectric constant κ 3% low and 37% (76 cases); Tauc gap 13% low and 23% (31 cases, and 1 with no value). Over amorphous materials of all sorts, they were 1% high and 2% for 50 bond lengths, and 1% high and 13% for 53 coordination numbers. No formation energy or thermal conductivity was compared.", "properties": {"density": {"bar": "met", "least_change_taken_as_resolved": "12%"}, "Young's modulus": {"bar": "missed, with an error in a change of 21% (23% among films), against a bar of 11% and 64% for predicting no change", "least_change_taken_as_resolved": "26%"}, "refractive index": {"bar": "missed, with an error in a change of 4.1% among films, against a bar of 3.5% and 19% for predicting no change", "least_change_taken_as_resolved": "7%"}, "dielectric constant κ": {"bar": "missed, with an error in a change of 37% (45% among films), against a bar of 15% and 90% for predicting no change", "least_change_taken_as_resolved": "57%"}, "Tauc gap": {"bar": "missed, with an error in a change of 23%, against a bar of 9% and 39% for predicting no change", "least_change_taken_as_resolved": "26%"}, "mean bond length": {"bar": "missed, with an error in a change of 2.7% among films, against a bar of 2% and 22% for predicting no change", "least_change_taken_as_resolved": "4%"}, "mean coordination number": {"bar": "missed, with an error in a change of 13% (15% among films), against a bar of 10% and 69% for predicting no change", "least_change_taken_as_resolved": "17%"}}}, "known_limit": "In the comparison with measurements, five of nine films with much La or Zr had a calculated κ of 1.6 to 1.8 times the measured one, though two of LaLuO₃ had a third too little. So a rise in κ that comes from adding either may not be real.", "atoms_in_the_cell": {"Hf": 13, "N": 20, "O": 41, "Y": 14, "Zr": 12}, "density_g_per_cm3": 6.909, "youngs_modulus_gpa": 131.337, "mean_coordination": 5.974, "mean_bond_length_angstrom": 2.204, "formation_energy_ev_per_atom": -3.046, "bulk_modulus_gpa": 116.132, "shear_modulus_gpa": 50.071, "failures": [], "structure_from_the_learned_potential": {"cubic_cell_side_angstrom": 11.049, "positions_angstrom": {"Hf": [[3.712, 7.646, 6.771], [3.463, 10.818, 6.153], [10.159, 9.408, 0.488], [10.087, 0.738, 2.697], [3.949, 2.297, 0.209], [3.198, 2.418, 7.779], [7.218, 4.588, 10.719], [3.618, 8.671, 0.795], [8.64, 10.231, 8.493], [8.235, 8.892, 3.101], [4.251, 2.775, 3.773], [6.267, 5.939, 2.85], [6.924, 7.768, 10.891]], "N": [[8.613, 6.058, 10.539], [0.506, 10.521, 1.709], [7.487, 7.327, 1.772], [8.449, 9.008, 10.329], [10.02, 8.201, 2.215], [1.724, 3.768, 7.338], [2.6, 6.906, 5.151], [7.57, 3.326, 9.198], [2.468, 9.802, 10.463], [4.549, 9.368, 5.152], [2.611, 6.423, 8.02], [2.265, 7.549, 2.193], [2.365, 1.867, 9.706], [5.424, 9.205, 10.963], [10.507, 5.547, 8.058], [1.111, 9.434, 4.472], [5.794, 4.121, 4.027], [4.553, 0.74, 7.5], [8.535, 8.375, 7.617], [6.648, 9.971, 2.56]], "O": [[0.109, 8.635, 8.065], [5.276, 8.462, 7.858], [3.988, 3.132, 5.727], [7.328, 0.159, 7.293], [8.863, 0.058, 1.216], [9.508, 3.062, 6.143], [8.222, 5.139, 2.976], [10.822, 6.839, 5.381], [4.838, 3.579, 8.231], [10.925, 7.72, 10.633], [10.797, 5.64, 2.799], [5.946, 4.575, 1.301], [5.61, 6.909, 4.501], [8.308, 7.929, 4.807], [1.152, 4.681, 0.542], [2.684, 1.316, 1.435], [6.928, 2.72, 6.659], [3.753, 4.206, 10.573], [8.293, 3.29, 0.826], [2.967, 3.824, 2.672], [10.619, 10.941, 9.979], [5.088, 5.989, 7.05], [9.226, 10.534, 4.152], [7.683, 0.605, 9.723], [0.595, 4.315, 4.837], [10.934, 2.024, 1.03], [5.267, 1.787, 1.913], [2.741, 9.42, 7.551], [1.884, 0.975, 6.747], [3.403, 6.973, 10.569], [7.772, 5.326, 6.403], [3.721, 9.819, 2.52], [0.733, 1.478, 3.74], [9.089, 2.27, 3.577], [6.343, 1.342, 4.305], [10.021, 10.971, 7.06], [5.991, 6.147, 9.894], [10.308, 2.82, 8.907], [4.734, 7.021, 2.0], [3.475, 0.845, 4.304], [5.2, 1.16, 10.21]], "Y": [[10.11, 8.922, 5.89], [9.263, 1.911, 10.553], [1.702, 7.879, 9.446], [7.192, 2.942, 2.664], [0.523, 2.442, 5.825], [3.087, 5.565, 1.216], [0.744, 3.607, 2.424], [9.504, 5.153, 4.757], [6.631, 10.977, 0.572], [8.191, 1.219, 5.524], [0.913, 4.031, 9.473], [0.856, 10.712, 8.169], [4.438, 10.091, 9.091], [6.858, 7.478, 6.445]], "Zr": [[5.746, 4.248, 6.096], [9.623, 7.247, 9.009], [1.38, 0.579, 0.121], [5.296, 10.762, 3.686], [9.345, 6.335, 1.502], [1.898, 10.775, 3.222], [1.246, 5.637, 6.468], [4.285, 5.528, 9.03], [3.848, 7.857, 3.781], [0.744, 7.552, 3.483], [6.387, 1.718, 8.385], [8.961, 4.064, 7.821]]}}, "structure_relaxed_by_dft": {"cubic_cell_side_angstrom": 11.038, "positions_angstrom": {"Hf": [[3.714, 7.661, 6.766], [3.483, 10.825, 6.149], [10.147, 9.4, 0.467], [10.076, 0.756, 2.678], [3.954, 2.297, 0.254], [3.21, 2.436, 7.772], [7.173, 4.56, 10.711], [3.594, 8.653, 0.795], [8.655, 10.221, 8.477], [8.228, 8.887, 3.094], [4.268, 2.765, 3.803], [6.256, 5.926, 2.854], [6.89, 7.753, 10.874]], "N": [[8.583, 6.017, 10.5], [0.493, 10.503, 1.715], [7.49, 7.313, 1.757], [8.423, 8.996, 10.331], [10.016, 8.196, 2.217], [1.731, 3.775, 7.349], [2.628, 6.869, 5.143], [7.562, 3.316, 9.195], [2.437, 9.783, 10.449], [4.555, 9.351, 5.15], [2.596, 6.453, 7.993], [2.273, 7.515, 2.194], [2.363, 1.857, 9.704], [5.4, 9.199, 10.95], [10.504, 5.545, 8.047], [1.097, 9.412, 4.47], [5.796, 4.121, 4.049], [4.573, 0.757, 7.5], [8.522, 8.36, 7.616], [6.634, 9.953, 2.549]], "O": [[0.082, 8.67, 8.089], [5.265, 8.476, 7.869], [3.979, 3.133, 5.738], [7.338, 0.14, 7.267], [8.855, 0.069, 1.201], [9.511, 3.086, 6.125], [8.206, 5.13, 2.962], [10.822, 6.83, 5.365], [4.864, 3.594, 8.201], [10.885, 7.682, 10.643], [10.777, 5.626, 2.795], [5.883, 4.545, 1.315], [5.608, 6.897, 4.503], [8.299, 7.95, 4.807], [1.169, 4.674, 0.552], [2.679, 1.289, 1.439], [6.963, 2.723, 6.657], [3.74, 4.184, 10.523], [8.256, 3.272, 0.826], [3.0, 3.775, 2.631], [10.592, 10.938, 9.966], [5.085, 6.01, 7.061], [9.221, 10.535, 4.129], [7.669, 0.591, 9.694], [0.623, 4.303, 4.814], [10.911, 2.027, 1.039], [5.259, 1.746, 1.932], [2.741, 9.435, 7.53], [1.909, 0.997, 6.74], [3.378, 6.962, 10.555], [7.756, 5.334, 6.406], [3.699, 9.803, 2.518], [0.73, 1.479, 3.739], [9.088, 2.285, 3.579], [6.321, 1.353, 4.319], [10.023, 10.982, 7.037], [5.956, 6.137, 9.902], [10.295, 2.792, 8.881], [4.744, 7.015, 1.99], [3.473, 0.842, 4.31], [5.194, 1.178, 10.217]], "Y": [[10.128, 8.929, 5.858], [9.242, 1.902, 10.539], [1.668, 7.86, 9.442], [7.188, 2.937, 2.674], [0.527, 2.445, 5.831], [3.133, 5.531, 1.214], [0.76, 3.606, 2.436], [9.489, 5.133, 4.753], [6.626, 10.968, 0.569], [8.203, 1.217, 5.513], [0.902, 4.018, 9.478], [0.867, 10.732, 8.164], [4.417, 10.103, 9.097], [6.848, 7.49, 6.441]], "Zr": [[5.755, 4.261, 6.125], [9.609, 7.217, 8.991], [1.378, 0.581, 0.117], [5.294, 10.756, 3.668], [9.345, 6.323, 1.471], [1.884, 10.77, 3.223], [1.268, 5.639, 6.435], [4.262, 5.535, 9.013], [3.841, 7.841, 3.773], [0.723, 7.539, 3.448], [6.388, 1.696, 8.358], [8.947, 4.051, 7.822]]}}, "run_times": ["melt and quench on the learned potential PET-MAD-S 1.6 (with VASP's single points, to correct its pressure), 6 runs (100 atoms): 7,759 to 19,771 s each on 4 vCPUs (AMD EPYC).", "r²SCAN+rVV10 relaxation in VASP, 6 runs (100 atoms): 580 to 2,190 s each on 16 vCPUs (AMD EPYC).", "r²SCAN response to a field in VASP, 4 runs (100 atoms): 1,498 to 3,202 s each on 16 vCPUs (AMD EPYC, Intel Xeon).", "r²SCAN+rVV10 force constants in VASP, 4 runs (100 atoms): 747 to 950 s each on 16 vCPUs (AMD EPYC).", "r²SCAN+rVV10 elastic constants in VASP, 6 runs (100 atoms): 849 to 1,878 s each on 16 vCPUs (AMD EPYC, Intel Xeon).", "HSE06 levels in VASP, 4 runs (100 atoms): 264 to 596 s each on 16 vCPUs (AMD EPYC, Intel Xeon).", "r²SCAN optical spectrum in VASP, 4 runs (100 atoms): 714 to 974 s each on 16 vCPUs (AMD EPYC, Intel Xeon)."]}